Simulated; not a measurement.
{"formula": "Cd4As2Br3", "space_group": "Pa-3", "property": "relaxed structure and ground state", "method": {"name": "rev-vdW-DF2", "program": "VASP 6.6.1", "in_general": "The crystal is relaxed with density functional theory in VASP, a plane-wave PAW code, using rev-vdW-DF2, a nonlocal van der Waals functional, with spin. DFT starts from a learned potential's guess (PET-MAD or PET-OMat) where that lies near the starting structure, and from the starting structure too where the guess goes far. A few collinear magnetic orders are tried wherever a moment survives, and the relaxation keeps the starting symmetry unless such an order lowers it. All this is at 0 K, for perfectly ordered crystals, without zero-point energy, spin–orbit coupling or a Hubbard U. VASP gives the energies, forces and stresses, and our own optimiser moves the atoms and the cell, with the stress corrected for the finite cutoff."}, "values": {"volume_Å3_per_atom": 28.62, "density_g_per_cm3": 5.41, "formation_energy_eV_per_atom": -0.49, "band_gap_eV": 0.93, "least_direct_gap_eV": 0.93, "magnetic_order": "none"}, "structure": {"cell": {"a": 12.725}, "sites": [["Cd", "8c", 0.2199, 0.2199, 0.2199], ["Cd", "24d", 0.013, 0.7487, 0.4744], ["As", "8c", 0.1027, 0.1027, 0.1027], ["As", "8c", 0.4452, 0.4452, 0.4452], ["Br", "24d", 0.0671, 0.7377, 0.6889]], "relaxed_in": "rev-vdW-DF2", "starting_structure": "a measured one from the Crystallography Open Database", "before_relaxation": {"space_group": "Pa-3", "cell": {"a": 12.625}, "sites": [["Cd", "8c", 0.2197, 0.2197, 0.2197], ["Cd", "24d", 0.0124, 0.7491, 0.4737], ["As", "8c", 0.1024, 0.1024, 0.1024], ["As", "8c", 0.4452, 0.4452, 0.4452], ["Br", "24d", 0.0683, 0.738, 0.6875]]}}, "measured": ["Measured at 150 K: a = 12.625 Å (Kars et al., Acta Crystallographica E, 2014; COD 2239407). The relaxed volume is 2.4% larger. In the measured cell, the relaxed fractional coordinates put every atom within 0.03 Å of its measured place."], "notes_on_the_results": {"notes": ["Relaxed Cd₄As₂Br₃: space group Pa-3, 72 atoms in the primitive cell, 28.62 Å³ per atom, 5.41 g/cm³", "Neighbours: Cd1 has 1 As at 2.58 Å and 3 Br at 2.79 Å [CdAsBr₃, with angles of 89 and 126°]. Cd2 has 2 As at 2.57 and 2.58 Å and 2 Br at 2.82 and 3.01 Å [CdAs₂Br₂, with angles of 86 to 140°]. As1 has 4 Cd (3 at 2.57 and 1 at 2.58 Å). As2 has 1 As at 2.42 Å and 3 Cd at 2.58 Å. Br has 3 Cd (1 at 2.79, 1 at 2.82 and 1 at 3.01 Å). The shortest Cd–Cd distance is 3.88 Å.", "Formation energy: −0.490 eV per atom, from hcp Cd (space group P6_3/mmc), grey As (space group R-3m) and solid Br₂ (space group Cmce).", "Magnetism: no moments survive from a start with parallel spins.", "Band gap (rev-vdW-DF2): 0.93 eV, direct, at Γ."]}, "run_times": {"this_calculation": ["The learned potential PET-MAD, first guess at the structure, which DFT may not use (72 atoms): 17 s on 4 vCPUs (AMD EPYC).", "VASP, rev-vdW-DF2 single point, 3 runs (72 atoms): from 12 min (4 k-points, spin-polarised, light settings) to 25 min (16 k-points) on 32 vCPUs (AMD EPYC), summing to 54 min.", "The learned potential PET-OMat, finite-difference Hessian to precondition DFT's relaxation (72 atoms): 12 s on 4 vCPUs (AMD EPYC).", "VASP, rev-vdW-DF2 relaxation (72 atoms, 2×2×2 k-mesh, 3 steps): 65 min on 32 vCPUs (Intel Xeon).", "VASP, rev-vdW-DF2 single point with band energies (72 atoms, 3×3×3 k-mesh, bands at 20 k-points): 76 min on 32 vCPUs (AMD EPYC).", "Together these used 104 vCPU-hours."]}}